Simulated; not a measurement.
{"material": "amorphous Sb₂₅Si₂₀Te₅₅", "family": "chalcogenide glasses", "design": {"Ge": 0, "As": 0, "Sb": 25, "Si": 20, "Ga": 0, "chalcogens": {"Te": 100}}, "nominal_atomic_percent": {"Sb": 25, "Si": 20, "Te": 55.0}, "method": "One small cell of this glass, which a learned potential quenched from the melt. r²SCAN-D3 in the DFT code relaxed the atoms without spin, in a cell whose volume the potential had set, and HSE06 was run on the result. A gap lies between a cell's highest filled and lowest empty levels at Γ. The gap without tail states leaves about four orbitals per hundred atoms out of each band. The formation energy is from the elements' crystals, with no correction. The quench is many orders of magnitude faster than any real melt's, and the glass has no hydrogen or pores, so a deposited film may be denser or lighter. This composition may crystallise or unmix when it is really melted. In tests r²SCAN-D3 lowered the potential's resting cells by 20 to 75 meV/atom, so the potential's structures are approximate. No glass with Sb and without Ge was compared with measurements. In such selenides this potential has given Sb four Se at 2.72 Å, where measured Ge–Ga–Sb–Se glasses have three at 2.58 Å, so this network may be its artefact.", "check_against_measurements": "None of these values has been checked against measurements.", "atoms_in_the_cell": {"Sb": 20, "Si": 16, "Te": 44}, "shows_crystalline_order": false, "formation_energy_ev_per_atom": 0.029, "r2scan_gap_ev": 0.556, "r2scan_gap_without_tail_states_ev": 1.08, "hse06_gap_ev": 0.853, "hse06_gap_without_tail_states_ev": 1.423, "relaxation": {"converged": true, "steps": 17, "energy_change_ev": -1.597, "largest_force_left_ev_per_angstrom": 0.038}, "structure_from_the_learned_potential": {"cubic_cell_side_angstrom": 14.103, "positions_angstrom": {"Sb": [[3.738, 11.538, 5.503], [7.847, 12.71, 6.056], [4.422, 13.41, 9.808], [3.65, 2.165, 9.91], [11.96, 9.476, 3.052], [6.139, 0.873, 5.528], [1.701, 8.174, 2.53], [3.03, 6.213, 12.735], [13.376, 3.45, 4.579], [7.989, 2.106, 3.583], [13.381, 2.34, 1.522], [4.662, 13.522, 3.538], [2.716, 5.925, 8.594], [2.406, 1.159, 4.012], [3.724, 3.754, 4.036], [2.333, 10.175, 8.665], [8.381, 6.627, 13.849], [11.967, 5.433, 9.758], [11.206, 5.353, 4.048], [0.059, 14.032, 6.792]], "Si": [[10.655, 13.284, 8.142], [12.362, 10.656, 0.699], [6.697, 10.038, 14.045], [8.367, 13.325, 8.535], [5.073, 8.562, 0.729], [10.156, 5.997, 7.884], [13.644, 1.336, 8.975], [1.617, 9.795, 0.465], [6.677, 7.167, 6.881], [8.671, 10.514, 1.012], [7.055, 4.997, 5.989], [7.094, 1.913, 11.619], [6.062, 10.897, 6.58], [7.231, 13.751, 0.483], [13.507, 12.708, 1.032], [11.441, 4.677, 13.333]], "Te": [[8.486, 12.615, 2.39], [8.238, 7.351, 8.876], [13.252, 3.648, 7.932], [12.873, 0.389, 13.499], [10.338, 3.688, 1.248], [5.496, 12.2, 13.538], [5.713, 10.341, 9.061], [7.377, 9.055, 5.385], [10.64, 3.353, 11.214], [11.882, 14.04, 10.192], [5.077, 6.023, 0.617], [10.985, 10.862, 7.481], [13.737, 9.351, 13.14], [12.849, 13.821, 3.142], [8.825, 0.578, 12.865], [6.108, 1.719, 1.475], [2.121, 12.054, 10.747], [4.892, 3.757, 6.678], [7.201, 4.864, 3.496], [1.42, 5.224, 4.772], [7.336, 8.609, 12.102], [2.12, 1.913, 1.33], [8.087, 11.479, 10.184], [0.445, 10.022, 4.19], [4.303, 9.259, 3.005], [13.785, 11.319, 7.608], [8.906, 8.294, 2.154], [7.867, 4.338, 11.48], [3.352, 13.844, 7.232], [1.092, 1.725, 10.932], [10.347, 11.029, 13.315], [9.196, 3.896, 6.833], [3.444, 9.136, 12.887], [1.905, 12.267, 0.938], [4.728, 1.914, 12.518], [13.906, 4.467, 13.623], [7.157, 1.366, 9.091], [11.527, 7.288, 6.195], [10.936, 7.069, 12.711], [11.337, 0.581, 6.189], [1.103, 7.904, 9.865], [4.751, 5.863, 10.549], [4.157, 7.647, 6.846], [12.714, 6.914, 2.183]]}}, "structure_relaxed_by_dft": {"cubic_cell_side_angstrom": 14.103, "positions_angstrom": {"Sb": [[3.69, 11.601, 5.48], [7.895, 12.603, 6.239], [4.226, 13.215, 9.847], [3.561, 1.991, 9.932], [12.043, 9.535, 3.215], [6.366, 0.763, 5.419], [1.846, 8.135, 2.284], [2.872, 6.611, 12.2], [13.346, 3.445, 5.218], [8.181, 1.908, 3.413], [13.412, 2.178, 1.812], [4.724, 13.459, 3.5], [3.002, 5.658, 8.206], [2.483, 1.11, 4.141], [3.702, 3.739, 4.266], [2.319, 10.084, 8.427], [8.284, 6.519, 13.855], [11.74, 5.758, 9.917], [11.238, 5.429, 4.306], [14.037, 14.018, 6.726]], "Si": [[10.617, 13.454, 8.429], [12.456, 10.628, 0.805], [6.745, 10.075, 13.833], [8.329, 13.296, 8.7], [5.108, 8.66, 0.598], [9.991, 6.158, 7.954], [13.765, 1.253, 9.071], [1.714, 9.885, 0.357], [6.62, 7.172, 6.589], [8.692, 10.488, 0.883], [7.056, 4.916, 5.996], [7.165, 1.931, 11.578], [5.939, 10.905, 6.653], [7.225, 13.738, 0.414], [13.588, 12.685, 1.161], [11.536, 4.702, 13.465]], "Te": [[8.272, 12.498, 2.378], [7.961, 7.435, 8.752], [13.466, 3.701, 8.091], [12.696, 0.469, 13.821], [10.101, 3.962, 1.192], [5.529, 12.256, 13.311], [5.248, 10.111, 8.986], [7.326, 9.2, 5.297], [10.641, 3.435, 11.189], [11.957, 0.103, 10.396], [5.014, 6.164, 0.272], [10.905, 10.938, 8.478], [13.756, 9.318, 13.173], [13.033, 13.648, 3.378], [8.885, 0.538, 12.82], [6.163, 1.708, 1.414], [1.778, 11.95, 10.471], [4.971, 3.687, 6.924], [7.251, 4.633, 3.524], [1.348, 5.219, 4.791], [7.419, 8.567, 11.965], [2.146, 1.976, 1.497], [8.343, 11.384, 10.238], [0.618, 9.946, 4.075], [4.388, 9.264, 2.902], [13.471, 11.285, 7.011], [8.829, 8.279, 2.046], [7.99, 4.348, 11.313], [3.406, 13.848, 7.214], [1.038, 1.853, 11.117], [10.496, 11.055, 13.347], [9.182, 3.944, 7.021], [3.538, 9.39, 12.708], [1.984, 12.364, 0.794], [4.817, 2.169, 12.501], [13.944, 4.418, 13.789], [6.993, 1.314, 9.121], [11.683, 7.29, 6.43], [10.907, 7.027, 12.601], [11.233, 0.53, 6.327], [1.289, 7.751, 9.713], [4.832, 5.961, 10.343], [4.129, 7.447, 6.285], [12.619, 6.936, 2.299]]}}, "run_times": ["a learned potential's quench at 0.5 K/ps in LAMMPS, 4 melts to a run, 4 runs (400 atoms): 4,942 to 5,153 s each on 4 vCPUs (AMD EPYC).", "a learned potential's quench of 6 small cells in LAMMPS (80 atoms): 178 s on 4 vCPUs (AMD EPYC).", "r²SCAN-D3 relaxation, 6 runs (80 atoms): 146 to 1,017 s each on 16 vCPUs (Intel Xeon).", "r²SCAN-D3 single point, 6 runs (80 atoms): 12 to 20 s each on 16 vCPUs (Intel Xeon).", "HSE06 single point, 6 runs (80 atoms): 39 to 72 s each on 16 vCPUs (Intel Xeon)."]}